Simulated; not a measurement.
{"formula": "MgV2O6", "space_group": "C2/m", "property": "phonon spectrum", "method": {"name": "harmonic phonons by finite displacements in r²SCAN", "program": "The DFT code for the forces and phonopy 4.13 for the interpolation, with our own scripts for the force constants and sums", "known_error": "In our tests of r²SCAN on insulators without moments, the highest optical frequency at Γ, without any longitudinal shift, was typically 1.3% from the measured one (91 crystals) and the entropy at 298 K 1.2% (62), with nine in ten within about 6 and 4%, but one soft polar mode was 30% too low."}, "notes": ["The force constants are from frozen waves at 6 distinct wavevectors, on a superlattice that is at least 6 Å across.", "The LO–TO splitting is from Born charges and ε∞ found by perturbation theory with r²SCAN.", "The optical frequencies at Γ are without the shift of the longitudinal modes.", "On a superlattice under 10 Å across the displacements may be off by 5% or more, since it has few of the long waves on which they rest.", "The sums over the modes are given whether or not the crystal survives to each temperature, and leave out anharmonicity and thermal expansion.", "An instability between the calculated wavevectors could be missed, as could a weak one to a uniform strain.", "The Debye temperature is that of a Debye spectrum with the same mean frequency, and can lie far from the usual one, which rests on the sound waves.", "The dispersion's lines are in the reciprocal axes of the conventional cell, and run from Γ up to the wave that doubles the primitive cell. A point with * is interpolated, which is least sure for the lowest branches, and can make a real mode imaginary. At ζ = 0 the longitudinal modes have their shift for that direction. On a superlattice under 10 Å across, a low mode with * can be off by half or more, as one was in our test of HfVGe.", "Wavevectors q are in the reciprocal axes of the conventional cell.", "The remaining notes are on the crystal's structure and ground state.", "A crystal with this formula and space group has been made, but this one began from another, predicted structure, and needn't have the same arrangement of atoms.", "In our tests on thirteen oxides of pentavalent V, the gap in r²SCAN was from 13% narrower than the measured one to 30% wider, and more often wider."], "caution": "The crystal's structure or ground state is in some doubt; see the notes after the results.", "structure": {"cell": {"a": 9.733, "b": 3.46, "c": 6.996, "beta": 98.61}, "sites": [["Mg", "2a", 0, 0, 0], ["V", "4i", 0.2523, 0, 0.6903], ["O", "4i", 0.1035, 0, 0.7694], ["O", "4i", 0.2217, 0, 0.392], ["O", "4i", 0.3791, 0, 0.8815]], "relaxed_in": "r²SCAN", "starting_structure": "a calculated one from the Alexandria database"}, "values": {"has_imaginary_modes": false, "highest_frequency_cm-1": 1066, "optical_frequencies_at_gamma_cm-1": [109, 168, 172, 177, 189, 219, 252, 263, 272, 295, 296, 320, 333, 395, 425, 441, 544, 562, 581, 776, 837, 875, 981, 1013], "highest_longitudinal_frequency_at_gamma_cm-1": 1066, "frequencies_at_zone_boundary_cm-1": {"q = (0, 0, 1/2)": [47, 79, 94, 128, 135, 166, 186, 189, 211, 250, 252, 276, 295, 305, 327, 383, 396, 419, 449, 544, 562, 619, 776, 880, 897, 1009, 1016], "q = (1, 0, 1/2)": [56, 83, 101, 144, 154, 156, 176, 199, 217, 227, 243, 259, 286, 324, 345, 351, 358, 412, 436, 544, 562, 604, 776, 840, 954, 999, 1058], "q = (1, 0, 0)": [77, 108, 112, 123, 151, 151, 174, 207, 232, 246, 253, 268, 285, 298, 320, 344, 412, 416, 469, 545, 562, 564, 776, 864, 898, 1027, 1053], "q = (1/2, 1/2, 1/2)": [85, 115, 132, 158, 193, 204, 218, 229, 235, 243, 259, 286, 338, 358, 387, 392, 420, 445, 445, 483, 488, 761, 802, 866, 906, 980, 985], "q = (1/2, 1/2, 0)": [102, 108, 142, 145, 192, 197, 207, 225, 229, 242, 259, 317, 337, 345, 395, 397, 418, 443, 448, 486, 486, 760, 800, 871, 901, 980, 984]}, "dispersion_cm-1": {"(ζ, 0, 0)": {"ζ = 0": [0, 0, 0, 109, 168, 172, 177, 189, 252, 263, 272, 295, 296, 300, 328, 333, 399, 441, 441, 544, 562, 583, 776, 875, 878, 1013, 1057], "ζ = 1/2*": [50, 50, 73, 133, 161, 161, 176, 192, 248, 252, 270, 275, 281, 311, 314, 350, 396, 427, 461, 544, 562, 574, 776, 868, 891, 1019, 1055], "ζ = 1": [77, 108, 112, 123, 151, 151, 174, 207, 232, 246, 253, 268, 285, 298, 320, 344, 412, 416, 469, 545, 562, 564, 776, 864, 898, 1027, 1053]}, "(0, ζ, 0)": {"ζ = 0": [0, 0, 0, 109, 170, 172, 177, 189, 219, 252, 263, 277, 295, 320, 333, 351, 395, 425, 441, 544, 581, 776, 837, 849, 875, 981, 1013], "ζ = 1/2*": [100, 113, 146, 155, 182, 195, 199, 227, 232, 247, 258, 310, 343, 346, 394, 398, 414, 444, 447, 480, 493, 758, 804, 867, 903, 979, 985], "ζ = 1": [77, 108, 112, 123, 151, 151, 174, 207, 232, 246, 253, 268, 285, 298, 320, 344, 412, 416, 469, 545, 562, 564, 776, 864, 898, 1027, 1053]}, "(0, 0, ζ)": {"ζ = 0": [0, 0, 0, 109, 168, 172, 177, 193, 252, 263, 268, 272, 295, 296, 333, 333, 400, 441, 448, 544, 562, 616, 776, 875, 903, 1010, 1013], "ζ = 1/4*": [32, 50, 70, 116, 153, 162, 183, 195, 235, 254, 260, 277, 292, 302, 320, 367, 396, 433, 448, 544, 562, 618, 776, 877, 901, 1009, 1015], "ζ = 1/2": [47, 79, 94, 128, 135, 166, 186, 189, 211, 250, 252, 276, 295, 305, 327, 383, 396, 419, 449, 544, 562, 619, 776, 880, 897, 1009, 1016]}}, "density_of_states": {"bin_width_cm-1": 100, "percent_of_modes": [5, 19, 21, 16, 13, 4, 1, 4, 6, 7, 3]}, "mean_frequency_cm-1": 415, "mean_frequency_by_element_cm-1": {"Mg": 259, "V": 398, "O": 446}, "debye_temperature_of_the_mean_frequency_K": 795, "widest_gap_cm-1": 20, "branch_groups": [{"branches": 25, "range_cm-1": [0, 954], "kinetic_energy_percent": {"O": 66, "V": 22, "Mg": 12}}, {"branches": 2, "range_cm-1": [974, 1066], "kinetic_energy_percent": {"O": 78, "V": 22}}], "zero_point_energy_meV_per_atom": 77.1, "vibrational_free_energy_meV_per_atom": {"50 K": 77, "100 K": 76, "200 K": 67, "298 K": 52, "600 K": -28, "1000 K": -189}, "vibrational_entropy_J_per_K_mol_atoms": {"50 K": 1.0, "100 K": 4.2, "200 K": 11.6, "298 K": 18.0, "600 K": 32.3, "1000 K": 44.2}, "isochoric_heat_capacity_J_per_K_mol_atoms": {"50 K": 2.4, "100 K": 7.3, "200 K": 14.2, "298 K": 17.9, "600 K": 22.4, "1000 K": 23.9}, "isochoric_specific_heat_at_298_K_J_per_g_K": 0.724, "mean_on_site_force_constant_N_per_m": {"Mg": 114, "V": 705, "O": 267}, "rms_displacement_along_one_axis_at_298_K_Å": {"Mg": 0.096, "V": 0.075, "O": 0.106}, "rms_displacement_along_one_axis_at_0_K_Å": {"Mg": 0.057, "V": 0.038, "O": 0.062}, "rms_displacement_by_axis_at_298_K_Å": {"Mg": {"a": 0.096, "b": 0.098, "c": 0.091}, "V": {"a": 0.087, "b": 0.067, "c": 0.069}, "O": {"a": 0.12, "b": 0.1, "c": 0.098}}}, "measured": ["Measured: heat capacity 39.47 cal/(mol K), or 18.35 J/(K·mol of atoms) (298 K).", "Measured: heat capacity 39.47 cal/(mol K) (298 K).", "Measured: heat capacity 165.5 J/(mol K) (295.95 K).", "Measured: highest zone-centre phonon 925 cm⁻¹ (powder, Raman).", "Measured: highest zone-centre phonon 922 cm⁻¹ (monoclinic brannerite-type, powder, 300 K, Raman).", "Measured: standard entropy 160.7 J/(mol K) (298 K).", "Measured: standard entropy 160.6 J/(mol K) (298 K).", "Measured: standard entropy 160.67 J/(mol K) (298 K)."], "ground_state": {"method": "r²SCAN", "program": "dft", "energy_above_hull_meV_per_atom": 19, "magnetic_order": "none"}, "notes_on_the_results": {"notes": ["The zone's boundary is listed only where a wave doubles the cell. The softest mode there has 49% of its kinetic energy on O, 41% on V and 10% on Mg, and moves the atoms mostly along a. O moves furthest.", "The remaining notes are on the crystal's structure and ground state.", "The crystal lies 19 meV per atom above another structure of this formula, one built by analogy with a form of NiV₂O₆, in space group C2/c.", "Another structure of this formula, a measured one (COD 1522587) in space group C2/m too but 13% smaller in volume, lies 6 meV per atom below the crystal."]}, "run_times": {"this_property": ["r²SCAN single point, 81 runs: from 9 s (9 atoms, 128 k-points) to 27 s (18 atoms, 64 k-points) on 4 vCPUs (AMD EPYC), summing to 29 min.", "r²SCAN DFPT permittivity and Born charges with their ground state (9 atoms, 80 k-points, further k-points of its own for the field's response): 11 s on 16 vCPUs (AMD EPYC).", "phonopy, phonon spectrum and thermal properties from given force constants (9 atoms): 4 s on 4 vCPUs (AMD EPYC).", "phonopy, phonon density of states from given force constants (9 atoms): 3 s on 4 vCPUs (AMD EPYC).", "phonopy, phonon dispersion from given force constants (9 atoms): 2 s on 4 vCPUs (AMD EPYC).", "Together these used 2.0 vCPU-hours."]}}